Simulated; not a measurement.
{"formula": "CsBiZn2Cl8", "space_group": "R-3", "property": "relaxed structure and formation energy", "method": {"name": "r²SCAN+rVV10", "program": "dft"}, "notes": ["The values with spin–orbit coupling rest on a further run, with no atom moved. All the others leave it out. In our tests on four compounds of Pb, formation energies lay 0.12 eV per atom below measured enthalpies on average without the coupling, and 0.03 below with it.", "The hull is built from a list of measured and predicted phases of these elements, in the same method. Most of those were relaxed by a learned potential and then loosely by DFT, which in a few left the potential's cell as it was.", "Without spin–orbit coupling, which lowers free atoms of Tl, Pb, Bi and Po, the cohesive energy is too high.", "A label such as Cl1 counts that element's sites, in the structure's order.", "The formation energy is relative to bcc Cs, rhombohedral Bi, hcp Zn and Cl₂ molecules.", "Our list of phases has no other structure of this formula, so none was compared.", "Without spin–orbit coupling, the gap in r²SCAN+rVV10 of a compound of Pb, Bi or Po can be far wider than the real one, as it is in PbTe and Bi₂Te₃.", "With spin–orbit coupling a gap in r²SCAN+rVV10 is usually too narrow, so it needn't be nearer the real one than the gap without."], "caution": "Some of these results are doubtful; see the notes after them.", "structure": {"cell": {"a": 6.408, "c": 27.755}, "sites": [["Cs", "3a", 0, 0, 0], ["Bi", "3b", 0, 0, 0.5], ["Zn", "6c", 0, 0, 0.2532], ["Cl", "6c", 0, 0, 0.3318], ["Cl", "18f", 0.0093, 0.3232, 0.8897]], "relaxed_in": "r²SCAN+rVV10", "before_relaxation": {"source": "a calculated one from the Alexandria database", "space_group": "R-3", "cell": {"a": 6.556, "c": 31.137}, "sites": [["Cs", "3a", 0, 0, 0], ["Bi", "3b", 0, 0, 0.5], ["Zn", "6c", 0, 0, 0.2443], ["Cl", "6c", 0, 0, 0.3154], ["Cl", "18f", 0.0034, 0.3295, 0.8854]]}}, "values": {"formation_energy_eV_per_atom": -1.531, "energy_above_hull_meV_per_atom": 21, "cohesive_energy_eV_per_atom": 2.96, "band_gap_eV": 3.77, "gap_is_direct": false, "least_direct_gap_eV": 3.8, "density_g_per_cm3": 3.82, "volume_Å3_per_atom": 27.41, "magnetic_order": "none", "formation_energy_with_spin_orbit_eV_per_atom": -1.493, "band_gap_with_spin_orbit_eV": 2.73, "least_direct_gap_with_spin_orbit_eV": 2.73, "dimensions_of_bonding": 3, "is_polar": false, "nearest_neighbours_Å": {"Zn–Cl": 2.18, "Bi–Cl": 2.72, "Cs–Cl": 3.68}, "neighbours": {"Cs": "12 Cl (6 at 3.68 and 6 at 3.70 Å) [CsCl₁₂ cuboctahedron]", "Bi": "6 Cl at 2.72 Å [BiCl₆ octahedron]", "Zn": "4 Cl (1 at 2.18 and 3 at 2.30 Å) [ZnCl₄ tetrahedron]", "Cl1": "1 Zn at 2.18 Å and 3 Cs at 3.70 Å", "Cl2": "1 Zn at 2.30 Å, 1 Bi at 2.72 Å (Zn–Cl–Bi 123°) and 1 Cs at 3.68 Å"}, "lowest_mixture_of_other_formulas": [{"formula": "CsBi2Cl7", "space_group": "Pnma", "share_of_atoms": 0.417, "formation_energy_eV_per_atom": -1.507, "structure_is_by_analogy": true}, {"formula": "CsZn2Cl5", "space_group": "P31m", "share_of_atoms": 0.333, "formation_energy_eV_per_atom": -1.703, "structure_is_from": "our own calculations"}, {"formula": "ZnCl2", "space_group": "P4_2/nmc", "share_of_atoms": 0.25, "formation_energy_eV_per_atom": -1.424, "structure_is_from": "the Materials Project"}], "energy_above_that_mixture_meV_per_atom": 21}, "notes_on_the_results": {"notes": ["DFT reaches this structure both by itself and after a learned potential has taken the relaxation's first steps. No distortion of lower symmetry was looked for, except any that an order of spins or orbitals brings, so the crystal may be unstable against one.", "The crystal's relaxation moved far from the starting structure.", "Through its 6 Cl, Bi shares corners with 6 Zn. Through its 4 Cl, Zn shares corners with 3 Bi. That count leaves out Cs.", "No moments survive from a start with parallel spins.", "The band gap is indirect, from a point near k = (0.64, −0.32, 0.72) to the zone-boundary point k = (0, 0, 1.5). The least direct gap lies at the zone-boundary point k = (0, 0, 1.5). Here k is in the reciprocal axes of the conventional cell."], "on_the_method": {"known_error": "On compounds with a large volume per atom in our tests, it missed measured formation enthalpies by 0.06 eV per atom and volumes by 1.7% on average. Its competing phases and elements may have used any of our builds. Put on one zero, their energies agreed within 0.13 meV per atom in nine of ten, but about one magnetic run in fifty ended in another state."}}, "run_times": {"relaxation_and_ground_state": ["The learned potential PET-MAD, first guess at the structure, which DFT may not use (12 atoms): 16 s on 4 vCPUs (AMD EPYC).", "r²SCAN+rVV10 single point, 3 runs (12 atoms): from 7 s (25 k-points) to 15 s (32 k-points, spin-polarised) on 4 vCPUs (Intel Xeon), summing to 36 s.", "r²SCAN+rVV10 single point (12 atoms, 196 k-points): 6 s on 16 vCPUs (AMD EPYC).", "r²SCAN+rVV10 relaxation, 2 runs (12 atoms, 7 steps): 10 s (32 k-points) and 10 s (25 k-points) on 16 vCPUs (Intel Xeon).", "r²SCAN+rVV10 relaxation (12 atoms, 25 k-points, 2 steps): 16 s on 4 vCPUs (Intel Xeon).", "r²SCAN+rVV10 single point with band energies (12 atoms, 32 k-points, bands at 51 k-points): 3 s on 16 vCPUs (AMD EPYC).", "r²SCAN+rVV10 single point with band energies, 2 runs (12 atoms, 32 k-points): 11 s (bands at 18 k-points) and 18 s (bands at 15 k-points) on 4 vCPUs (Intel Xeon).", "r²SCAN+rVV10+SOC single point with band energies, 2 runs (12 atoms, 25 k-points): 9 s (bands at 8 k-points) and 10 s (with a search for the band edges over many further k-points) on 16 vCPUs (Intel Xeon).", "Together these used 19 vCPU-minutes."]}}